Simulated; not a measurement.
{"formula": "Pd4SbAs", "space_group": "Cmc2_1", "property": "optical response and colour of a metal", "method": {"name": "r²SCAN", "program": "dft", "known_error": "In our tests on 21 metals, its reflectance near 633 nm missed the measured one by 4 percentage points in the median, but by 19 to 28 in copper, TiN and AuAl₂, and in an earlier test by 38 in VN."}, "notes": ["The spectrum is that of independent particles, without local fields or spin–orbit coupling. The free electrons' damping isn't calculated, but taken as 0.1 eV. The transitions between bands are smeared by 0.1 eV, and their lifetimes, which would smooth peaks and dips, are left out.", "A reflectance is a flat surface's at normal incidence, and the colour is that of its mirror reflection in daylight. They and ε are means over polarisations. The film is free-standing and has that mean ε, and the sunlight is AM1.5G. The sphere is far smaller than the wavelength, and a value for a range is a mean over photon energy.", "The lowest plasmon is taken as the first energy at which ε₁ rises through zero with an ε₂ under 2, or under 5 if that zero is sharp. The strongest peak of energy loss can lie far higher. Over 8 eV ε₁ often grazes zero, so the plasmon can be many eV wide, and another zero could have counted. Its energy hasn't been tested against measurement."], "structure": {"cell": {"a": 3.546, "b": 16.667, "c": 6.753}, "sites": [["Pd", "4a", 0, 0.0332, 0], ["Pd", "4a", 0, 0.1701, 0.4076], ["Pd", "4a", 0, 0.3346, 0.5706], ["Pd", "4a", 0, 0.4174, 0.1782], ["Sb", "4a", 0, 0.2022, 0.7965], ["As", "4a", 0, 0.4443, 0.8167]], "relaxed_in": "r²SCAN", "starting_structure": "a calculated one from the Open Quantum Materials Database"}, "values": {"unscreened_plasma_energy_of_free_electrons_eV": 3.3, "polarisation_of_plasmon_and_onset": "none, as they are those of the mean ε", "lowest_plasmon_eV": 16.21, "interband_onset_eV": null, "reflectance_percent": {"450 nm": 55, "550 nm": 56, "633 nm": 60, "650 nm": 60}, "permittivity_at_633_nm": {"ε1": -5.8, "ε2": 20}, "interband_ε2": {"0.5 eV": 66, "0.75 eV": 51, "1 eV": 50, "1.25 eV": 39, "1.5 eV": 30, "2 eV": 19, "3 eV": 11, "5 eV": 6.6}, "plasmonic_quality_−ε1/ε2_at_633_nm": 0.29, "colour_CIELAB": {"L*": 80, "a*": 1, "b*": 2, "C*": 2}, "sunlight_absorbed_by_an_opaque_piece_percent": 39, "daylight_through_a_10_nm_film_percent": 24, "width_of_hyperbolic_range_eV": 0.0, "absorption_of_a_small_sphere_in_water_um2_per_um3": {"400 to 700 nm": 18, "700 to 1350 nm": 4.3}, "mean_interband_ε2_from_800_to_2500_nm": 46}, "ground_state": {"method": "r²SCAN", "program": "dft", "energy_above_hull_meV_per_atom": 0, "magnetic_order": "none"}, "notes_on_the_results": {"notes": ["The free electrons' plasma energy is 3.30 eV (3.3 along a, 3.3 along b and 3.2 along c). The mean ε₁ first rises through zero at 0.68 eV, but with an ε₂ of 54 that is too damped to count as a plasmon. The lowest zero that is sharp, or has little loss, is the plasmon at 16.21 eV.", "The mean ε₂ of the transitions between bands is already over 1 at 0.3 eV, the lowest energy that is looked at, so no onset is given. A clear window, in which it stays under 1 just above the plasmon, is looked for only where the plasmon lies under 5 eV.", "At 633 nm, depending on the polarisation, it reflects 60% along a, 58% along b and 62% along c, a contrast of 3 points by the unrounded values.", "The absorption of a small sphere of it in water has no strong, clear peak between 0.5 and 5 eV, but rises to 67 μm² per μm³ by 5 eV. The sphere's plasmon needs ε₁ near −3.5 and a small ε₂.", "From 0.54 eV to 1.28 eV, ε₁ is negative for one polarisation and positive for another, and that is the widest of several such stretches. But to count as hyperbolic it has to be larger in size than ε₂ in both, and no such range is 0.05 eV wide. Within that stretch it comes nearest at 0.71 eV, where ε is −15 + 52i along a, 7.2 + 60i along b and 14 + 47i along c."]}, "run_times": {"this_property": ["r²SCAN single point with independent-particle optics (12 atoms, 320 k-points, 160-point k-mesh for the optics, 203 bands, k·p interpolation between the k-points): 4.7 min on 4 vCPUs (AMD EPYC)."]}}